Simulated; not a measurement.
{"formula": "C14H18CuMo4N10O13", "space_group": "P-1", "property": "electric field gradients and quadrupole couplings", "method": {"name": "r²SCAN+rVV10", "program": "dft", "known_error": "In our tests on 74 crystals, none a known magnet or with a U, 83 quadrupole couplings lay typically 10% from the measured ones, but small ones can be far off, and in four salts with nearly degenerate d orbitals Fe's Mössbauer splittings were mostly 1.6 to 3 times too large."}, "notes": ["The gradients are for atoms at rest. Vzz is the tensor's principal value of largest size. A coupling is the size of eQVzz/h, for the isotope's tabulated quadrupole moment Q (Stone, IAEA, INDC(NDS)-0833, 2021). A site's number counts its element's sites in the structure's order.", "The gradients are those of the magnetic state, whose order, uneven filling of the orbitals or slight distortion can give a site a gradient or an asymmetry that the structure's symmetry forbids. Where it makes a site's atoms differ, the largest is given. An NQR line leaves out the hyperfine field of that order, which would split it.", "Our tests had no ²H, and no ¹⁴N in a molecule. Where water or a CH₃, NH₃ or NH₄ group turns, a measured coupling is an average, and can be far smaller.", "The remaining notes are on the crystal's structure and ground state.", "r²SCAN binds monovalent Cu in oxides too weakly against divalent Cu and the metal, by about 0.1 eV for each Cu atom in our test against measurement. So it makes Cu₂O unstable against CuO and Cu, though the real one is stable.", "Without a U, the gap in r²SCAN+rVV10 of a compound with moments on an open d shell can be several times too narrow.", "r²SCAN+rVV10 can choose the wrong magnetic order, or give one to a crystal that really has none."], "caution": "Some of these results are doubtful; see the notes after them.", "structure": {"cell": {"a": 7.653, "b": 8.137, "c": 10.301, "alpha": 72.91, "beta": 87.89, "gamma": 79.97}, "sites": [["Cu", "1a", 0, 0, 0], ["Mo", "2i", 0.1619, 0.388, 0.8981], ["Mo", "2i", 0.4124, 0.6521, 0.0719], ["C", "2i", 0.1338, 0.9576, 0.2781], ["C", "2i", 0.1451, 0.3032, 0.5282], ["C", "2i", 0.2321, 0.118, 0.5606], ["C", "2i", 0.2408, 0.1966, 0.2423], ["C", "2i", 0.2561, 0.0065, 0.4801], ["C", "2i", 0.3429, 0.8433, 0.5606], ["C", "2i", 0.3976, 0.6812, 0.5211], ["O", "1c", 0, 0.5, 0], ["O", "2i", 0.0566, 0.2188, 0.88], ["O", "2i", 0.1273, 0.5415, 0.7447], ["O", "2i", 0.2853, 0.8401, 0.9744], ["O", "2i", 0.3086, 0.5818, 0.2231], ["O", "2i", 0.3538, 0.4816, 0.9861], ["O", "2i", 0.3973, 0.2633, 0.8714], ["N", "2i", 0.1175, 0.0415, 0.1484], ["N", "2i", 0.1868, 0.1903, 0.1254], ["N", "2i", 0.2106, 0.0519, 0.3415], ["N", "2i", 0.3047, 0.0186, 0.6817], ["N", "2i", 0.371, 0.8523, 0.6847], ["H", "2i", 0.0273, 0.3257, 0.4643], ["H", "2i", 0.0962, 0.8328, 0.326], ["H", "2i", 0.1084, 0.3413, 0.6198], ["H", "2i", 0.2318, 0.3907, 0.4696], ["H", "2i", 0.2834, 0.6201, 0.5144], ["H", "2i", 0.3001, 0.2996, 0.2589], ["H", "2i", 0.3062, 0.0524, 0.769], ["H", "2i", 0.4616, 0.707, 0.4221], ["H", "2i", 0.4879, 0.5874, 0.5977]], "relaxed_in": "r²SCAN+rVV10", "starting_structure": "a measured one from the Crystallography Open Database"}, "values": {"sites": {"Cu": {"Vzz_1e21_V_per_m2": -13.3, "asymmetry": 0.06, "Vzz_axis": "at 89° to its shortest bond (to N)", "isotope": "63Cu", "quadrupole_coupling_size_MHz": 70.5, "highest_NQR_line_MHz": 35.3}, "Mo1": {"Vzz_1e21_V_per_m2": -5.6, "asymmetry": 0.94, "isotope": "95Mo", "quadrupole_coupling_size_MHz": 2.98, "highest_NQR_line_MHz": 0.796}, "Mo2": {"Vzz_1e21_V_per_m2": 5.15, "asymmetry": 0.86, "isotope": "95Mo", "quadrupole_coupling_size_MHz": 2.74, "highest_NQR_line_MHz": 0.741}, "C1": {"Vzz_1e21_V_per_m2": -2.32, "asymmetry": 0.13}, "C2": {"Vzz_1e21_V_per_m2": 1.27, "asymmetry": 0.25}, "C3": {"Vzz_1e21_V_per_m2": -1.99, "asymmetry": 0.15}, "C4": {"Vzz_1e21_V_per_m2": -2.82, "asymmetry": 0.19}, "C5": {"Vzz_1e21_V_per_m2": 3.17, "asymmetry": 0.1}, "C6": {"Vzz_1e21_V_per_m2": 1.64, "asymmetry": 0.76}, "C7": {"Vzz_1e21_V_per_m2": 0.88, "asymmetry": 0.54}, "O1": {"Vzz_1e21_V_per_m2": 6.62, "asymmetry": 0.69, "isotope": "17O", "quadrupole_coupling_size_MHz": 4.1, "highest_NQR_line_MHz": 1.14}, "O2": {"Vzz_1e21_V_per_m2": -3.91, "asymmetry": 0.54, "isotope": "17O", "quadrupole_coupling_size_MHz": 2.42, "highest_NQR_line_MHz": 0.69}, "O3": {"Vzz_1e21_V_per_m2": 2.63, "asymmetry": 0.76, "isotope": "17O", "quadrupole_coupling_size_MHz": 1.63, "highest_NQR_line_MHz": 0.448}, "O4": {"Vzz_1e21_V_per_m2": -3.36, "asymmetry": 0.52, "isotope": "17O", "quadrupole_coupling_size_MHz": 2.08, "highest_NQR_line_MHz": 0.595}, "O5": {"Vzz_1e21_V_per_m2": 3.05, "asymmetry": 0.98, "isotope": "17O", "quadrupole_coupling_size_MHz": 1.89, "highest_NQR_line_MHz": 0.502}, "O6": {"Vzz_1e21_V_per_m2": 4.76, "asymmetry": 1.0, "isotope": "17O", "quadrupole_coupling_size_MHz": 2.95, "highest_NQR_line_MHz": 0.78}, "O7": {"Vzz_1e21_V_per_m2": -3.65, "asymmetry": 0.68, "isotope": "17O", "quadrupole_coupling_size_MHz": 2.26, "highest_NQR_line_MHz": 0.63}, "N1": {"Vzz_1e21_V_per_m2": 6.16, "asymmetry": 0.79, "isotope": "14N", "quadrupole_coupling_size_MHz": 3.04, "highest_NQR_line_MHz": 2.88}, "N2": {"Vzz_1e21_V_per_m2": -7.35, "asymmetry": 0.9, "isotope": "14N", "quadrupole_coupling_size_MHz": 3.63, "highest_NQR_line_MHz": 3.54}, "N3": {"Vzz_1e21_V_per_m2": -4.63, "asymmetry": 0.06, "isotope": "14N", "quadrupole_coupling_size_MHz": 2.29, "highest_NQR_line_MHz": 1.75}, "N4": {"Vzz_1e21_V_per_m2": -6.38, "asymmetry": 0.65, "isotope": "14N", "quadrupole_coupling_size_MHz": 3.15, "highest_NQR_line_MHz": 2.88}, "N5": {"Vzz_1e21_V_per_m2": -8.38, "asymmetry": 0.92, "isotope": "14N", "quadrupole_coupling_size_MHz": 4.14, "highest_NQR_line_MHz": 4.06}, "H1": {"Vzz_1e21_V_per_m2": 2.68, "asymmetry": 0.04, "isotope": "2H", "quadrupole_coupling_size_MHz": 0.185, "highest_NQR_line_MHz": 0.141}, "H2": {"Vzz_1e21_V_per_m2": 2.92, "asymmetry": 0.08, "isotope": "2H", "quadrupole_coupling_size_MHz": 0.202, "highest_NQR_line_MHz": 0.156}, "H3": {"Vzz_1e21_V_per_m2": 2.74, "asymmetry": 0.03, "isotope": "2H", "quadrupole_coupling_size_MHz": 0.189, "highest_NQR_line_MHz": 0.143}, "H4": {"Vzz_1e21_V_per_m2": 2.75, "asymmetry": 0.04, "isotope": "2H", "quadrupole_coupling_size_MHz": 0.19, "highest_NQR_line_MHz": 0.145}, "H5": {"Vzz_1e21_V_per_m2": 2.82, "asymmetry": 0.05, "isotope": "2H", "quadrupole_coupling_size_MHz": 0.195, "highest_NQR_line_MHz": 0.149}, "H6": {"Vzz_1e21_V_per_m2": 2.78, "asymmetry": 0.12, "isotope": "2H", "quadrupole_coupling_size_MHz": 0.192, "highest_NQR_line_MHz": 0.15}, "H7": {"Vzz_1e21_V_per_m2": 3.39, "asymmetry": 0.16, "isotope": "2H", "quadrupole_coupling_size_MHz": 0.234, "highest_NQR_line_MHz": 0.185}, "H8": {"Vzz_1e21_V_per_m2": 2.75, "asymmetry": 0.03, "isotope": "2H", "quadrupole_coupling_size_MHz": 0.19, "highest_NQR_line_MHz": 0.144}, "H9": {"Vzz_1e21_V_per_m2": 2.74, "asymmetry": 0.03, "isotope": "2H", "quadrupole_coupling_size_MHz": 0.19, "highest_NQR_line_MHz": 0.144}}}, "ground_state": {"method": "r²SCAN+rVV10", "program": "dft", "energy_above_hull_meV_per_atom": 195, "magnetic_order": "ferromagnetic", "kind_of_order_is_decided_in_this_method": false}, "notes_on_the_results": {"notes": ["By Löwdin's projections, Cu's d orbitals hold 9.24 electrons, and dxy + dx²−y² − (dxz + dyz)/2 − dz² is −0.60, with z along the axis of Vzz. These counts move charge from anions to cations, so they compare only between sites with like neighbours, and to about 0.03 electron. A positive imbalance makes Vzz more positive, but uneven p orbitals, which aren't counted, often outweigh it.", "Where the asymmetry is near 1, Vzz's sign and axis say little.", "The remaining notes are on the crystal's structure and ground state.", "The magnetic order is undecided, since the lowest states are too close to rank with confidence. The spins lie 7.7 Å or more apart and hardly couple, so they would be paramagnetic at all but the lowest temperatures.", "The gap depends on the order: in r²SCAN+rVV10 and on the same k-points, another state, with opposed spins and no net moment, has a gap that is 0.06 eV wider."]}, "run_times": {"this_property": ["r²SCAN+rVV10 single point with electric field gradients (60 atoms, 80 k-points, spin-polarised): 1.8 min on 16 vCPUs (AMD EPYC).", "r²SCAN+rVV10 single point (60 atoms, 80 k-points, spin-polarised): 2.3 min on 16 vCPUs (AMD EPYC).", "Together these used 66 vCPU-minutes."]}}